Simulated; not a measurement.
{"formula": "In3AlAs4", "space_group": "P-43m", "property": "a dopant's or impurity's charge states, levels and formation energy", "of": {"defect": "Si on As's site"}, "series": ["Guests on As's site in In3AlAs4 (P-43m)", "Si on As's site in different crystals"], "results": {"r²SCAN+rVV10": {"method": {"name": "r²SCAN+rVV10 supercell at one k-point, searched from several starting structures in PBEsol, corrected for its size, and set against HSE06's band edges", "program": "VASP 6.6.1 for the supercells and the alignment of the band edges, and our DFT code for the host's permittivities, gap in HSE06 and competing phases, with our own scripts for the search, the relaxations and the size correction", "known_error": "As it's run here, 23 levels of single acceptors were 0.20 eV from measured ones on average, or 48% of their mean depth, and mostly too deep. It gave no value for 1 more, which may be the harder ones. The tests of the method as it's run here weren't blind: the calculation, and our rules for which values count, were refined after results on those cases had been seen, though nothing was fitted to them. With earlier builds and no larger supercell, a blind test missed our pass mark on 15 acceptors, whose depths were 0.20 eV from measured ones on average (75% of the mean depth), and mostly too large. Formation energies were checked only for 8 interstitial 3d metals in Si, and were 0.43 eV (16%) from measured ones on average, and mostly too low.", "formation_energies": "They are VASP's, all shifted by under 0.01 eV, which is our DFT code's difference from it on single points at a charge of −1, each with its own elements. That is because VASP's PAW files here are lighter."}, "values": {"host_band_gap_in_HSE06_eV": 1.04, "stable_charges": [0, -1], "transition_levels": [{"charges": "0/-1", "above_valence_band_eV": 0.1, "below_conduction_band_eV": 0.94}], "formation_energy_with_fermi_level_at_valence_band_top_eV": {"+1": 1.91, "0": 1.48, "-1": 1.57}, "formation_energy_with_fermi_level_in_mid_gap_eV": 1.06, "growth_for_these_energies": {"favours_the_defect": "most", "chemical_potentials_from_elements_at_0_K_eV": {"Si": 0.0, "As": -0.72}, "in_equilibrium_with": ["the phases into which the crystal would decompose, in its place", "elemental In", "elemental Si", "solid InAs from the Materials Project"]}, "unpaired_electrons": {"0": 1, "-1": 0}}, "bader_charges": {"method": "Bader's partition of r²SCAN+rVV10's density in our DFT code, on VASP's structures and spins, in units of e. They are usually much smaller than formal charges.", "by_the_cell's_charge": {"0": {"guest": -0.82, "atom_that_it_replaces": -1.15, "nearest_neighbours": [{"element": "In", "count": 3, "mean_charge": 0.7, "in_the_perfect_crystal": 0.84}, {"element": "Al", "count": 1, "mean_charge": 2.04, "in_the_perfect_crystal": 2.08}]}, "−1": {"guest": -0.89, "atom_that_it_replaces": -1.15, "nearest_neighbours": [{"element": "In", "count": 3, "mean_charge": 0.67, "in_the_perfect_crystal": 0.84}, {"element": "Al", "count": 1, "mean_charge": 2.03, "in_the_perfect_crystal": 2.08}]}}}, "second_code": {"method": "Our DFT code repeated the stable states in r²SCAN+rVV10 as single points on VASP's structures and spins, with its own PAW files and its own energies of the elements. It then searched each for a lower electronic state, with the spin free and the atoms held. The structures, the band edges, any change in a larger supercell and any hydrogen-like estimate are taken from the first calculation, so those aren't checked.", "levels_above_valence_band": {"(0/−1)": {"VASP_eV": 0.1, "dft_eV": 0.1, "difference_as_percent_of_the_gap": 0.0}}, "formation_energy_from_the_elements_in_mid_gap": {"VASP_eV": 1.78, "dft_eV": 1.78, "difference_as_percent": 0.1}, "search_by_charge": {"0": "It found no state more than 0.05 eV lower.", "−1": "It found no state more than 0.05 eV lower."}}}, "HSE06": {"method": {"name": "HSE06 supercell at one k-point, with the atoms relaxed from where r²SCAN+rVV10 left them after a search in PBEsol, and corrected for its size", "program": "Our DFT code, after the semilocal runs in VASP 6.6.1, with our own scripts for the search, the relaxations and the size correction", "known_error": "As it's run here, 22 levels of single acceptors were 0.12 eV from measured ones on average, or 29% of their mean depth. It gave no value for 2 more, which may be the harder ones. The tests of the method as it's run here weren't blind: the calculation, and our rules for which values count, were refined after results on those cases had been seen, though nothing was fitted to them."}, "values": {"host_band_gap_eV": 1.04, "stable_charges": [0, -1], "transition_levels": [{"charges": "0/-1", "above_valence_band_eV": 0.05, "below_conduction_band_eV": 0.99}]}}, "DD-RSH-CAM": {"method": {"name": "DD-RSH-CAM supercell at one k-point, with the atoms relaxed from where r²SCAN+rVV10 left them after a search in PBEsol, and corrected for its size", "program": "Our DFT code, after the semilocal runs in VASP 6.6.1, with our own scripts for the search, the relaxations and the size correction", "known_error": "As it's run here, 20 levels of single acceptors were 0.53 eV from measured ones on average, or 122% of their mean depth, and mostly too deep. We count that as a miss. It gave no value for 4 more, which may be the harder ones. The tests of the method as it's run here weren't blind: the calculation, and our rules for which values count, were refined after results on those cases had been seen, though nothing was fitted to them."}, "values": {"host_band_gap_eV": 1.15, "stable_charges": [0, -1], "transition_levels": [{"charges": "0/-1", "above_valence_band_eV": 0.12, "below_conduction_band_eV": 1.04}]}}}, "agreement": "The functionals r²SCAN+rVV10, HSE06 and DD-RSH-CAM agree that this defect can turn negative (an acceptor level), and that it is stable at a charge of 0 and −1. A level counts here however deep it is, and needn't dope the crystal. The one level that can be compared is (0/−1): r²SCAN+rVV10, HSE06 and DD-RSH-CAM put it 10%, 5% and 10% of the way up their gaps, and differ by 5% of the gap. These results aren't independent: the hybrids start from r²SCAN+rVV10's structures and spins, or from each other's, and try no other charge, and r²SCAN+rVV10 takes HSE06's band edges.", "formation_energy_from_the_elements_in_mid_gap": {"about": "The guest comes from its element at 0 K, and any atom that it replaces returns to its own, so no compound limits their chemical potentials. The Fermi level is in the middle of HSE06's gap, and each method has its own lowest charge there. The elements have r²SCAN's structures and magnetic orders in each method, but for weak moments and moves worth under 0.05 eV, and any change that r²SCAN found in a larger supercell is added in each. Unless it's noted otherwise, the r²SCAN and rev-vdW-DF2 values are VASP's, shifted by our DFT code's difference from it on single points in r²SCAN. The HSE06 value comes from the same code and supercells as its levels, with no dispersion forces. The rev-vdW-DF2 value comes from single points in VASP on r²SCAN's structures and spins, at each charge within 0.5 eV of the lowest in r²SCAN. HSE06's and rev-vdW-DF2's formation energies haven't been checked against measurements.", "r²SCAN+rVV10": {"program": "VASP, shifted towards our DFT code", "charge": -1, "energy_eV": 1.78}, "HSE06": {"program": "our DFT code", "charge": -1, "energy_eV": 1.81, "by_charge_with_fermi_level_at_valence_band_top_eV": {"0": 2.28, "−1": 2.33}}, "rev-vdW-DF2": {"program": "VASP, shifted towards our DFT code", "charge": -1, "energy_eV": 1.54}, "agreement": {"on_the_sign": "they agree", "spread_eV": 0.27, "spread_as_percent_of_the_mean_size": 16}}, "explaining_quantities": {"about": "These are for the first supercell, and the charges that came out stable, except those whose energy is only an estimate. Each functional relaxes from the last one's structure, and stops once it's predicted to gain under 8 meV more (16 in r²SCAN, after its first step), so distances may be a few hundredths of an Å off its own minimum, or still the last one's. One k-point can split bonds that should be equal, by as much as 6% for a soft centre in a narrow gap, and so a splitting of that size doesn't show a real distortion. A guest's move off its site may be false too. Orbitals are Kohn–Sham ones at the supercell's one k-point, which misses the band edges, and count from that functional's own valence-band top with no correction for the cell's charge, so they aren't transition levels. The nearest atoms needn't all be bonded.", "host_band_edges_on_r²SCAN+rVV10's_structure_with_the_mean_potentials_aligned": {"r²SCAN+rVV10": {"valence_band_top_eV": 0.0, "conduction_band_bottom_eV": 0.74}, "HSE06": {"valence_band_top_eV": -0.17, "conduction_band_bottom_eV": 0.87}}, "host_static_permittivity_in_r²SCAN_principal_values": [13.6, 13.6, 13.6], "r²SCAN+rVV10": {"moments_and_shares": "within VASP's atomic spheres", "nearest_atoms_of_the_replaced_atom_Å": {"Al": [2.48], "In": [2.62, 2.62, 2.62]}, "by_charge": {"0": {"no_atom_moved_in_this_functional": true, "nearest_atoms_Å": {"Al": [2.44], "In": [2.56, 2.58, 2.65]}, "guest_off_its_site_Å": 0.08, "largest_move_of_a_host_atom_Å": 0.12, "the_cell's_moment_μB": 1, "moment_on_the_guest_μB": 0.12, "highest_filled_orbital": {"eV": -0.36, "percent_on_the_guest": 8}, "lowest_empty_orbital": {"eV": -0.07, "percent_on_the_guest": 16}}, "-1": {"no_atom_moved_in_this_functional": true, "nearest_atoms_Å": {"Al": [2.43], "In": [2.54, 2.54, 2.55]}, "guest_off_its_site_Å": 0.03, "largest_move_of_a_host_atom_Å": 0.1, "the_cell's_moment_μB": 0, "highest_filled_orbital": {"eV": -0.23, "percent_on_the_guest": 13}, "lowest_empty_orbital": {"eV": 2.13, "percent_on_the_guest": 0}}}}, "HSE06": {"moments_and_shares": "Hirshfeld's and Voronoi's, in our DFT code", "nearest_atoms_of_the_replaced_atom_Å": {"Al": [2.48], "In": [2.62, 2.62, 2.62]}, "by_charge": {"0": {"nearest_atoms_Å": {"Al": [2.45], "In": [2.56, 2.6, 2.68]}, "guest_off_its_site_Å": 0.08, "largest_move_of_a_host_atom_Å": 0.11, "the_cell's_moment_μB": 1, "moment_on_the_guest_μB": 0.28, "highest_filled_orbital": {"eV": -0.39, "percent_on_the_guest": 12}, "lowest_empty_orbital": {"eV": 0.25, "percent_on_the_guest": 26}}, "-1": {"no_atom_moved_in_this_functional": true, "nearest_atoms_Å": {"Al": [2.43], "In": [2.54, 2.54, 2.55]}, "guest_off_its_site_Å": 0.03, "largest_move_of_a_host_atom_Å": 0.1, "the_cell's_moment_μB": 0, "highest_filled_orbital": {"eV": -0.27, "percent_on_the_guest": 19}, "lowest_empty_orbital": {"eV": 2.48, "percent_on_the_guest": 2}}}}, "DD-RSH-CAM": {"moments_and_shares": "Hirshfeld's and Voronoi's, in our DFT code", "nearest_atoms_of_the_replaced_atom_Å": {"Al": [2.48], "In": [2.62, 2.62, 2.62]}, "by_charge": {"0": {"nearest_atoms_Å": {"Al": [2.44], "In": [2.57, 2.6, 2.67]}, "guest_off_its_site_Å": 0.09, "largest_move_of_a_host_atom_Å": 0.12, "the_cell's_moment_μB": 1, "moment_on_the_guest_μB": 0.28, "highest_filled_orbital": {"eV": -0.37, "percent_on_the_guest": 13}, "lowest_empty_orbital": {"eV": 0.33, "percent_on_the_guest": 26}}, "-1": {"no_atom_moved_in_this_functional": true, "nearest_atoms_Å": {"Al": [2.43], "In": [2.54, 2.54, 2.55]}, "guest_off_its_site_Å": 0.03, "largest_move_of_a_host_atom_Å": 0.1, "the_cell's_moment_μB": 0, "highest_filled_orbital": {"eV": -0.25, "percent_on_the_guest": 20}, "lowest_empty_orbital": {"eV": 2.51, "percent_on_the_guest": 2}}}}}, "structure": {"host": {"relaxed_in": "r²SCAN+rVV10", "relaxed_by": "our DFT code", "cell": {"a": 5.973}, "sites": [["In", "3c", 0, 0.5, 0.5], ["Al", "1a", 0, 0, 0], ["As", "4e", 0.2392, 0.2392, 0.2392]], "starting_structure": "an ordered model of a disordered alloy, made by putting other elements into a structure from the Materials Project or the Crystallography Open Database and relaxing it with the learned potential PET-OMat"}, "defect_in_r²SCAN+rVV10": {"supercell_vectors_Å": [[-5.973, -5.973, 5.973], [-5.973, 5.973, 5.973], [-5.973, 0.0, -11.945]], "the_16_nearest_atoms_from_the_guest_by_charge_Å": {"0": [["Al", -1.38, -1.44, -1.41], ["In", -1.31, 1.52, 1.58], ["In", 1.63, 1.5, -1.31], ["In", 1.65, -1.35, 1.58], ["As", -2.8, 0.01, -2.84], ["As", -2.82, -2.85, 0.02], ["As", 0.04, -2.85, -2.86], ["As", 0.08, 3.11, -2.78], ["As", -2.78, 3.13, 0.07], ["As", 0.05, -2.79, 3.12], ["As", -2.81, 0.04, 3.17], ["As", 3.17, -2.82, 0.02], ["As", 3.19, 0.03, -2.83], ["As", 0.06, 3.14, 3.15], ["As", 3.18, 3.15, 0.03], ["As", 3.19, 0.05, 3.16]], "-1": [["Al", -1.4, -1.41, -1.4], ["In", 1.52, -1.35, 1.53], ["In", -1.34, 1.54, 1.52], ["In", 1.52, 1.53, -1.35], ["As", -2.84, 0.01, -2.85], ["As", 0.02, -2.85, -2.85], ["As", -2.85, -2.85, 0.01], ["As", -2.83, 0.05, 3.12], ["As", 3.13, -2.84, 0.04], ["As", 3.14, 0.04, -2.83], ["As", 0.04, -2.84, 3.13], ["As", -2.84, 3.14, 0.04], ["As", 0.04, 3.15, -2.83], ["As", 3.13, 3.13, 0.0], ["As", 3.13, 0.0, 3.13], ["As", 0.0, 3.14, 3.14]]}}}, "notes": {"on all the methods": ["Charges from +1 to −1 were calculated, in a supercell of 48 atoms whose images lie 10.3 Å apart. There, at one mean-value k-point, away from Γ, VASP relaxed 19 defect structures with PBEsol, and then, with r²SCAN+rVV10, the best at each charge that the defect held. A relaxation stops, often at its first step in the second functional, once it is predicted to gain under 4 meV more in the first or 8 meV in the second (16 after its first step), and that gain is counted. One that runs out of steps may have up to 50 meV left. The size correction (after Kumagai and Oba) uses a static permittivity of 13.6. Of the structures in PBEsol, 8 began from random distortions, at charges of 0 and −1. Where PBEsol left other forms near the best there, the lowest few were relaxed in r²SCAN+rVV10 too. That stage found no clearly lower state that is counted.", "With r²SCAN+rVV10, VASP also ran the states that are stable or nearly so in a larger supercell, of 96 atoms whose images lie 14.6 Å apart, but at a charge of 0, a carrier that was held in the first cell didn't stay localised there by our test, which can be too strict. So they all keep the first cell's energies, of which that state's is less sure than usual.", "Only the nearest neighbours are listed, so longer bonds may be left out.", "Every value leaves out spin–orbit coupling, which in r²SCAN+rVV10 narrows the host's gap by 0.10 eV (14%).", "The host was relaxed with its symmetry kept. On a coarser k-mesh that both codes took, VASP's gap with the supercell's PAW files differs from our DFT code's in HSE06 by −0.013 eV (−1.3%), and in DD-RSH-CAM by −0.074 eV (−6.4%). The conduction-band bottom is set by our DFT code's gap, so depths below it from VASP's cells would change by as much against VASP's own.", "DD-RSH-CAM's share of exact exchange comes from the electronic permittivity in r²SCAN, and wasn't made self-consistent. Fitted to the screening in the random-phase approximation on r²SCAN's bands, its inverse range is 1.17 Å⁻¹.", "The search can still miss a lower structure. In 91 settled defects of a random sample, twelve further random starting structures at each charge that they held lowered the least energy at some Fermi level by over 0.1 eV in 11, in r²SCAN's first supercell. The median of those falls was 0.4 eV (17% of the gap), and the largest 1.9 eV. Counting unstable charges too, 27 of 424 states fell by over 0.1 eV. This record's values include no such further random structures.", "These energies are the first supercell's alone, at one k-point. ", "To scale any error here, 0.1 eV is 9.6% of this crystal's gap in HSE06. The tests and other runs of ours that the methods' notes cite mostly used earlier builds of the programs."], "on r²SCAN+rVV10": ["Aligned by the mean electrostatic potential, HSE06's valence-band top lies 0.17 eV below r²SCAN+rVV10's, and its conduction-band bottom 0.13 eV above r²SCAN+rVV10's, whose gap is 0.74 eV with the supercell's settings. Unless it is said below, a deep level stays put while those edges move, so its depth changes by that edge's shift.", "Where one more hole or electron leaves the structure and the other spins much as they were, the number of such carriers that are taken to move with their band edge grows by at most one, and beyond the stable charges it doesn't fall. ", "No positive state was found to be stable in the gap (though the crossing (+1/0) lies only 0.43 eV inside the valence band).", "At a charge of −1, it has 1 Al at 2.43 Å and 3 In at 2.54 Å, where As had 1 Al at 2.47 Å and 3 In at 2.63 Å. At a charge of 0, with one unpaired electron and 55% of the atoms' spin on one Si, one In and two As, it has 1 Al at 2.44 Å and 3 In at 2.56 to 2.65 Å, where As had 1 Al at 2.47 Å and 3 In at 2.63 Å.", "These energies put the crystal 8 meV per atom above its competing phases of other formulas, which is within the functional's error, so it is taken as level with them, which narrows the chemical potentials' range or fixes them.", "At a charge of +1, where it isn't stable, the last carriers may be the band's own, which only so small a cell holds near the defect.", "The chemical potentials rest on energies at 0 K in r²SCAN+rVV10, by our DFT code, of the elements, the host and any competing phases, each relaxed within its symmetry and searched for lower magnetic states in small cells. Those phases were picked from lists of known and predicted crystals by earlier calculations and learned potentials' estimates, so one may have been missed. Unmeasured cells that seem to be only the host with a little of the guest weren't counted."], "on HSE06": ["Our DFT code then relaxed the perfect cell and three of the defect's structures in HSE06, on the same lattice but without dispersion forces. The perfect cell's atoms hardly moved. The valence-band top and the gap of 1.04 eV are HSE06's by our DFT code for the crystal's own cell, whose atoms were relaxed likewise, but on a k-mesh and with its symmetry kept. That hardly changed the gap.", "At each structure's end our DFT code searched for a lower electronic state, with the net spin free. The atoms were held in that search, so it can miss a state that is lower only once they have moved. For the states that count it found none more than 0.03 eV lower.", "As the Fermi level rises through the gap, the defect's charge goes from 0 to −1. (0/−1) lies 0.05 eV above the valence-band top and 0.99 eV below the conduction-band bottom. No positive state was found to be stable in the gap (though the crossing (+1/0) lies only 0.32 eV inside the valence band).", "Counting from the valence-band top, the study from r²SCAN+rVV10's energies, in the same gap, has (0/−1) at 0.10 eV.", "At a charge of −1, it has 1 Al at 2.43 Å and 3 In at 2.54 Å, where As had 1 Al at 2.47 Å and 3 In at 2.63 Å. At a charge of 0, with one unpaired electron and 41% of the atoms' spin on one Si and one In, it has 1 Al at 2.45 Å and 3 In at 2.56 to 2.68 Å, where As had 1 Al at 2.47 Å and 3 In at 2.63 Å.", "The defect's own relaxation in HSE06 gained 0.04 eV at +1, 0.01 eV at 0 and 0.00 eV at −1."], "on DD-RSH-CAM": ["Our DFT code then relaxed the perfect cell and three of the defect's structures in DD-RSH-CAM, on the same lattice but without dispersion forces. The perfect cell's atoms hardly moved. The valence-band top and the gap of 1.15 eV are DD-RSH-CAM's by our DFT code for the crystal's own cell, whose atoms were relaxed likewise, but on a k-mesh and with its symmetry kept. That hardly changed the gap. DD-RSH-CAM's share of exact exchange falls from 100% at short range to 9% at long range, which is the inverse of the crystal's electronic permittivity, and is half way between at 0.4 Å.", "At each structure's end our DFT code searched for a lower electronic state, with the net spin free. The atoms were held in that search, so it can miss a state that is lower only once they have moved. For the states that count it found none more than 0.03 eV lower.", "As the Fermi level rises through the gap, the defect's charge goes from 0 to −1. (0/−1) lies 0.12 eV above the valence-band top and 1.04 eV below the conduction-band bottom. No positive state was found to be stable in the gap (though the crossing (+1/0) lies only 0.25 eV inside the valence band).", "Counting from the valence-band top, the study from r²SCAN+rVV10's energies, in HSE06's gap of 1.0 eV, has (0/−1) at 0.10 eV. That puts (0/−1) 0.94 eV below HSE06's conduction-band bottom.", "At a charge of −1, it has 1 Al at 2.43 Å and 3 In at 2.54 Å, where As had 1 Al at 2.47 Å and 3 In at 2.63 Å. At a charge of 0, with one unpaired electron and 40% of the atoms' spin on one Si and one In, it has 1 Al at 2.44 Å and 3 In at 2.57 to 2.67 Å, where As had 1 Al at 2.47 Å and 3 In at 2.63 Å.", "The defect's own relaxation in DD-RSH-CAM gained 0.03 eV at +1, 0.01 eV at 0 and 0.00 eV at −1."]}, "run_times": ["HSE06 single point, with a search for lower states, in our DFT code (48 atoms): 138 s on 8 vCPUs (AMD EPYC).", "HSE06 relaxation, with a search for lower states, in our DFT code, 4 runs (48 atoms): 60 to 453 s each on 8 vCPUs (AMD EPYC, Intel Xeon).", "HSE06 band edges of the host in our DFT code (8 atoms): 7 s on 16 vCPUs (AMD EPYC).", "HSE06 relaxation of the host's own cell in our DFT code (8 atoms): 22 s on 8 vCPUs (Intel Xeon).", "HSE06 band edges of the host in our DFT code (8 atoms): 18 s on 8 vCPUs (AMD EPYC).", "DD-RSH-CAM single point, with a search for lower states, in our DFT code (48 atoms): 179 s on 8 vCPUs (AMD EPYC).", "DD-RSH-CAM relaxation, with a search for lower states, in our DFT code, 4 runs (48 atoms): 82 to 898 s each on 8 vCPUs (AMD EPYC, Intel Xeon).", "DD-RSH-CAM band edges of the host in our DFT code (8 atoms): 8 s on 16 vCPUs (AMD EPYC).", "DD-RSH-CAM relaxation of the host's own cell in our DFT code (8 atoms): 57 s on 8 vCPUs (Intel Xeon).", "DD-RSH-CAM band edges of the host in our DFT code (8 atoms): 63 s on 8 vCPUs (Intel Xeon).", "HSE06 single point of a reference in our DFT code, 2 runs (2 atoms): 7 to 28 s each on 8 vCPUs (AMD EPYC).", "r²SCAN+rVV10 single point, with a search for lower states, in our DFT code, 3 runs (48 atoms): 31 to 115 s each on 8 vCPUs (AMD EPYC, Intel Xeon).", "r²SCAN+rVV10 single point of a reference in our DFT code, 2 runs (2 atoms): 3 to 8 s each on 8 vCPUs (AMD EPYC, Intel Xeon)."]}